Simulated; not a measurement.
{"formula": "C20H18F4N2NiO6", "space_group": "P-1", "property": "Bader charges", "method": {"name": "r²SCAN+rVV10, with Bader's analysis of the density", "program": "our DFT code", "known_error": "In our tests on over 100 crystals, our DFT code's and VASP's mean charges of an element differed by 0.01 e in the median, and by about 0.3 e at most, in perchlorates, where our DFT code's match a calculation with all the electrons."}, "notes": ["Sites are numbered by element in the order of the structure's list, and are given only where an element's atoms differ by 0.05 e or more.", "A Bader charge is not an oxidation state: in a salt it's usually smaller, and in an alloy it also counts how the atoms share the space.", "Our own script averages the atoms' charges, and gives any maximum of the density on a bond between two like atoms of a non-metal or metalloid to those atoms.", "The remaining notes are on the crystal's structure and ground state.", "Without a U, the gap in r²SCAN+rVV10 of a compound with moments on an open d shell can be several times too narrow.", "r²SCAN+rVV10 can choose the wrong magnetic order, or give one to a crystal that really has none."], "caution": "The crystal's structure or ground state is in some doubt; see the notes after the results.", "structure": {"cell": {"a": 7.04, "b": 9.173, "c": 9.312, "alpha": 103.7, "beta": 100.35, "gamma": 115.22}, "sites": [["N", "2i", 0.1207, 0.1978, 0.9066], ["H", "2i", 0.0848, 0.3703, 0.0708], ["H", "2i", 0.1701, 0.0467, 0.7318], ["H", "2i", 0.2577, 0.6127, 0.9802], ["H", "2i", 0.3422, 0.167, 0.2233], ["H", "2i", 0.3481, 0.8718, 0.0381], ["H", "2i", 0.3403, 0.9183, 0.2337], ["H", "2i", 0.3356, 0.273, 0.6198], ["H", "2i", 0.3883, 0.565, 0.7477], ["H", "2i", 0.4146, 0.9584, 0.8088], ["Ni", "1a", 0, 0, 0], ["C", "2i", 0.056, 0.3892, 0.4054], ["C", "2i", 0.0911, 0.6699, 0.5141], ["C", "2i", 0.1201, 0.2723, 0.3062], ["C", "2i", 0.1449, 0.5613, 0.4209], ["C", "2i", 0.1443, 0.3539, 0.9723], ["C", "2i", 0.1909, 0.1734, 0.7827], ["C", "2i", 0.2395, 0.4889, 0.9197], ["C", "2i", 0.2852, 0.3006, 0.7215], ["C", "2i", 0.3121, 0.4625, 0.7919], ["C", "2i", 0.4048, 0.9737, 0.1496], ["O", "2i", 0.0271, 0.8344, 0.8222], ["O", "2i", 0.3083, 0.2919, 0.3586], ["O", "2i", 0.3274, 0.0887, 0.122], ["F", "2i", 0.1771, 0.8338, 0.5202], ["F", "2i", 0.2789, 0.6238, 0.3396]], "relaxed_in": "r²SCAN+rVV10", "starting_structure": "a measured one from the Crystallography Open Database"}, "values": {"mean_charges_e": {"N": -1.32, "H": 0.14, "Ni": 1.32, "C": 0.45, "O": -1.22, "F": -0.68}, "charges_of_unlike_sites_e": {"H1": 0.09, "H2": 0.1, "H3": 0.07, "H4": 0.64, "H5": 0.04, "H6": 0.03, "H7": 0.11, "H8": 0.1, "H9": 0.05, "C1": 0.06, "C2": 0.58, "C3": 1.8, "C4": 0.59, "C5": 0.52, "C6": 0.51, "C7": -0.02, "C8": -0.02, "C9": -0.03, "C10": 0.46, "O1": -1.25, "O2": -1.24, "O3": -1.19}, "mean_basin_volumes_Å3": {"N": 13.1, "H": 5.6, "Ni": 9.1, "C": 9.4, "O": 15.5, "F": 15.8}}, "ground_state": {"method": "r²SCAN+rVV10", "program": "our DFT code", "energy_above_hull_meV_per_atom": 294, "magnetic_order": "ferromagnetic", "kind_of_order_is_decided_in_this_method": false}, "notes_on_the_results": {"notes": ["The basins leave out 4% of the cell, where the density is under 0.001 electrons per bohr³.", "The remaining notes are on the crystal's structure and ground state.", "The crystal's relaxation moved far from the starting structure.", "Its volume ends 7% smaller and its cell's a ends 11% shorter than in the measured structure from which it began. The calculation leaves out thermal and zero-point expansion.", "The magnetic order is undecided, since the lowest states are too close to rank with confidence. The spins lie 7.0 Å or more apart and hardly couple, so they would be paramagnetic at all but the lowest temperatures."]}, "run_times": {"this_property": ["Our DFT code, r²SCAN+rVV10 single point with Bader charges (51 atoms, 96 k-points, spin-polarised): 1.9 min on 16 vCPUs (AMD EPYC)."]}}